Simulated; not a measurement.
{"formula": "BaAgRhF6", "space_group": "P312", "property": "dielectric response", "method": {"name": "r²SCAN perturbation theory, at 0 K", "program": "dft"}, "notes": ["The indices and the reflectance, at normal incidence, hold well below the gap and above the vibrations, and the polarisability is by Clausius and Mossotti's relation. A single permittivity is a mean over directions, and the single index and the reflectance follow from the mean electronic permittivity. The principal indices are listed lowest first, and the birefringence is their spread.", "Tensors have x along a and y in the plane of a and b, and a Born tensor is that of the atom at its site's listed position, with a row for each direction of the field.", "The listed frequencies are harmonic, at Γ and transverse, with each degenerate set given once, and a negative one is imaginary. Stability away from Γ wasn't calculated.", "The remaining notes are on the crystal's structure and ground state.", "r²SCAN puts Cu's and Ag's filled d levels too high, so such a compound's gap is typically 1 to 2 eV too narrow, and can close."], "caution": "Some of these results are doubtful; see the notes after them.", "structure": {"cell": {"a": 5.883, "c": 5.257}, "sites": [["Ag", "1a", 0, 0, 0], ["Ba", "1d", "1/3", "2/3", 0.5], ["Rh", "1e", "2/3", "1/3", 0], ["F", "6l", 0.389, 0.0548, 0.7859]], "relaxed_in": "r²SCAN", "starting_structure": "a calculated one from the Alexandria database"}, "values": {"static_permittivity": null, "electronic_permittivity": 2.54, "ionic_permittivity": null, "refractive_index": 1.59, "principal_refractive_indices": [1.545, 1.617, 1.617], "birefringence": 0.072, "reflectance_below_the_gap": 0.052, "electronic_polarisability_Å3_per_formula_unit": 12.7, "static_permittivity_tensor": null, "electronic_permittivity_tensor": [[2.61, 0, 0], [0, 2.61, 0], [0, 0, 2.39]], "born_charges_e": [{"site": "Ag", "mean": 1.31, "tensor": [[1.57, 0, 0], [0, 1.57, 0], [0, 0, 0.79]]}, {"site": "Ba", "mean": 2.81, "tensor": [[2.72, 0, 0], [0, 2.72, 0], [0, 0, 2.98]]}, {"site": "Rh", "mean": 2.58, "tensor": [[2.69, 0, 0], [0, 2.69, 0], [0, 0, 2.35]]}, {"site": "F", "mean": -1.12, "tensor": [[-0.95, -0.3, -0.07], [-0.28, -1.38, -0.66], [-0.01, -0.65, -1.02]]}], "infrared_active_frequencies_cm-1": [-44, 71, 81, 97, 152, 180, 201, 230, 253, 282, 481, 487, 487], "permittivity_that_each_adds": null, "other_optical_frequencies_cm-1": [203, 304, 527], "highest_polar_longitudinal_frequency_cm-1": 549}, "ground_state": {"method": "r²SCAN", "program": "dft", "energy_above_hull_meV_per_atom": 59, "magnetic_order": "none"}, "notes_on_the_results": {"notes": ["The static permittivity is too unsure to count as a result. A vibration at Γ is imaginary, at 44i cm⁻¹, so in r²SCAN the crystal would distort, unless zero-point motion or heat holds it. The ions' response holds only at a minimum. Moving the atoms along the vibration at 44i cm⁻¹ would lower the space group to P3. From the electrons and the real vibrations alone, the static permittivity would be 6.49 in the plane of a and b and 4.55 along c, with a mean of 5.84. That leaves out a polar vibration that came out imaginary or at zero, so a real crystal's value may be far higher for a field along that vibration's dipole.", "The lowest optical vibration's kinetic energy is 53% F, 25% Ag and 14% Rh, and the highest one's 100% F."], "on_the_method": {"known_error": "In our tests against measurements, in r²SCAN, electronic permittivities under 5, in transition metals' compounds, were typically 10% off (4 crystals)."}}, "run_times": {"this_property": ["r²SCAN DFPT Γ-point phonons, permittivity and Born charges with their ground state (9 atoms, 5×5×5 k-mesh, further k-points of its own for the field's response): 26 s on 16 vCPUs (AMD EPYC)."]}}